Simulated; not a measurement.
{"material": "amorphous Ge₃₁Sb₃₀Se₃₄S₅", "nominal_atomic_percent": {"Ge": 31.0, "S": 5.0, "Sb": 30.0, "Se": 34.0}, "how_its_cells_were_made": "A learned potential (a NEP) cooled 6 melts of about 100 atoms (starting temperature 1200 K) at 0.7 K/ps, under 0.3 GPa, and another, PET-MAD, annealed them. VASP, in r²SCAN+rVV10 without spin, then relaxed each glass's atoms and volume at 0 K. The melts were cooled under a load, which was chosen to bring six trial glasses near their measured densities. So fast a quench leaves more disorder than a real glass has, and the composition may really crystallise or unmix.", "cell": "Number 4 of 6. One cell's values scatter about the glass's.", "atoms_in_the_cell": {"Ge": 31, "S": 5, "Sb": 30, "Se": 34}, "structure": {"method": "A learned potential's quench, last relaxed in r²SCAN+rVV10 by our DFT code.", "cubic_cell_side_angstrom": 14.146, "positions_angstrom": {"Ge": [[6.11, 9.84, 8.57], [11.34, 2.09, 13.85], [14.03, 9.26, 0.99], [11.41, 9.23, 4.1], [3.87, 9.32, 1.8], [2.21, 8.34, 12.06], [0.8, 12.99, 7.21], [13.77, 9.23, 6.95], [4.9, 5.86, 7.19], [10.5, 1.13, 11.74], [13.33, 3.38, 13.27], [9.31, 4.92, 10.81], [3.13, 7.68, 3.68], [4.07, 12.66, 10.27], [12.38, 10.62, 13.81], [2.93, 1.49, 8.78], [11.52, 12.25, 6.17], [0.42, 3.12, 6.23], [0.79, 13.83, 4.64], [9.66, 1.82, 5.55], [9.29, 11.51, 6.96], [5.7, 2.98, 0.63], [6.73, 6.03, 13.15], [8.61, 6.93, 7.34], [5.79, 10.69, 5.98], [6.91, 11.53, 1.61], [9.0, 5.08, 13.29], [10.32, 4.71, 7.15], [7.6, 6.03, 9.47], [10.4, 8.03, 12.07], [7.82, 13.13, 3.51]], "S": [[3.35, 6.59, 11.21], [0.37, 3.87, 0.94], [11.98, 9.55, 11.84], [8.43, 9.11, 12.07], [13.49, 12.26, 12.67]], "Sb": [[0.42, 13.91, 0.02], [12.96, 11.52, 8.25], [12.47, 11.66, 3.75], [10.28, 11.84, 0.84], [10.93, 12.75, 10.89], [0.58, 7.65, 4.59], [2.23, 4.32, 11.64], [13.14, 3.3, 9.56], [3.39, 7.83, 8.22], [9.11, 13.51, 8.76], [11.28, 0.56, 7.28], [0.52, 7.42, 8.82], [9.43, 3.3, 1.12], [12.75, 7.48, 2.54], [10.29, 2.8, 9.62], [6.43, 4.82, 2.55], [12.97, 3.25, 2.8], [1.66, 11.04, 1.84], [7.59, 1.09, 0.7], [3.92, 14.14, 2.44], [8.58, 12.15, 12.57], [3.11, 12.17, 12.73], [4.66, 1.05, 6.66], [13.64, 5.39, 11.51], [3.66, 5.02, 3.36], [6.9, 1.45, 8.66], [8.75, 9.45, 1.36], [0.87, 10.59, 4.6], [6.46, 7.84, 11.13], [2.81, 11.46, 8.15]], "Se": [[7.45, 12.7, 5.94], [6.18, 0.86, 3.46], [0.98, 9.49, 10.38], [6.65, 6.87, 5.91], [0.54, 4.54, 4.22], [3.5, 8.92, 5.8], [5.3, 12.75, 14.01], [5.41, 10.6, 3.32], [0.3, 1.55, 12.18], [10.71, 6.64, 13.96], [9.74, 0.47, 3.55], [7.71, 2.79, 6.52], [4.21, 0.9, 10.72], [10.41, 3.99, 4.8], [9.03, 9.33, 3.97], [3.82, 4.2, 5.84], [13.12, 1.43, 4.98], [10.75, 6.76, 10.12], [4.09, 12.53, 6.13], [11.6, 8.32, 6.32], [0.81, 0.41, 9.03], [5.85, 6.87, 1.05], [8.12, 0.69, 12.23], [5.69, 3.93, 12.58], [8.59, 9.53, 8.22], [12.88, 4.82, 7.43], [3.53, 2.0, 0.83], [5.73, 4.55, 9.03], [0.94, 7.47, 13.88], [2.3, 3.84, 9.07], [2.59, 1.34, 4.4], [12.36, 0.54, 1.26], [4.01, 9.74, 12.67], [6.34, 11.87, 9.98]]}}, "density": {"method": "The volume that VASP's r²SCAN+rVV10 gave after the learned potential's quench.", "known_error": "It was about 4% under the measured density in 32 chalcogenide glasses and films.", "g_per_cm3": 5.13}, "thermal_conductivity": {"method": "Calculated by the harmonic theory of Allen and Feldman, in r²SCAN+rVV10 without spin, by our plane-wave PAW DFT code. That relaxed the cell's atoms again at its volume, to 0.003 eV/Å, and found its force constants by perturbation theory, at 300 eV and Γ. They were interpolated to 4×4×4 wavevectors. The long-ranged forces of the Born charges are left out in this cell, where the filled and empty levels at that k-point, which may be a defect's, lie within 0.5 eV, and the levels there are smeared by 0.05 eV. A mode's diffusivity sums its couplings to the others by the heat flux, and we gave that sum's delta function a Gaussian's standard deviation of 0.39 meV, which is four spacings of the lower half of the modes. The modes have Bose–Einstein statistics, and the structure is frozen at every temperature. Anharmonicity, the long free paths of sound waves, any electrons' heat and a film's interfaces are left out.", "known_error": "It usually reads low, and it failed its check on changes. For about 35 chalcogenide glasses and films at room temperature, it gave a median of about 0.75 of the measured value, and 0.6 to 1.15 for eight in ten. Most bulk selenides read about 0.7, as did Ge₂Sb₂Te₅, the best-measured film, while one laboratory's films and two Te-rich glasses mostly read high. It followed the changes among bulk Ge–Ga–Se glasses, but among like tellurides it did worse than assuming none. Other temperatures are unchecked, and many such glasses soften or crystallise below 600 K.", "at_300_k_w_per_m_k": 0.175, "along_x_y_and_z_at_300_k_w_per_m_k": [0.179, 0.159, 0.187], "by_temperature_w_per_m_k": {"100 K": 0.161, "150 K": 0.169, "200 K": 0.173, "250 K": 0.174, "300 K": 0.175, "400 K": 0.176, "500 K": 0.177, "600 K": 0.177}}, "run_times": ["r²SCAN+rVV10 relaxation, perturbation theory and Allen–Feldman sums in our DFT code (100 atoms): 1,136 s on 16 vCPUs (AMD EPYC)."]}